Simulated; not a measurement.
{"formula": "Mo2AlB2", "space_group": "Cmmm", "property": "relaxed structure and formation energy", "method": {"name": "r²SCAN", "program": "dft", "known_error": "On alloys and other crystals with few anions or none in our tests, it missed measured formation enthalpies by 0.05 eV per atom and volumes by 1.5% on average. Its competing phases and elements may have used any of our builds. Put on one zero, their energies agreed within 0.13 meV per atom in nine of ten, but about one magnetic run in fifty ended in another state."}, "notes": ["A learned potential took the relaxation's first steps, and DFT finished it. No distortion of lower symmetry was looked for, except any that an order of spins or orbitals brings, so the crystal may be unstable against one.", "The hull is built from a list of measured and predicted phases of these elements, in the same method. Most of those were relaxed by a learned potential and then loosely by DFT, which in a few left the potential's cell as it was.", "In our tests the cohesive energies of 22 transition metals missed by 0.4 eV per atom on average, and a compound carries its elements' errors in proportion.", "The states at the Fermi level are averaged over about 0.1 eV.", "The formation energy is relative to bcc Mo, fcc Al and α-rhombohedral B."], "structure": {"cell": {"a": 3.069, "b": 11.499, "c": 3.132}, "sites": [["Mo", "4i", 0, 0.1436, 0], ["Al", "2c", 0.5, 0, 0.5], ["B", "4j", 0, 0.2931, 0.5]], "relaxed_in": "r²SCAN", "before_relaxation": {"source": "a calculated one from the Open Quantum Materials Database", "space_group": "Cmmm", "cell": {"a": 3.081, "b": 11.528, "c": 3.147}, "sites": [["Mo", "4i", 0, 0.1431, 0], ["Al", "2c", 0.5, 0, 0.5], ["B", "4j", 0, 0.2931, 0.5]]}}, "values": {"formation_energy_eV_per_atom": -0.479, "energy_above_hull_meV_per_atom": 21, "cohesive_energy_eV_per_atom": 5.93, "band_gap_eV": 0.0, "states_at_fermi_level_per_eV_per_atom": 0.37, "unenhanced_sommerfeld_coefficient_mJ_per_K2_per_mol_of_atoms": 0.88, "density_g_per_cm3": 7.23, "volume_Å3_per_atom": 11.05, "magnetic_order": "none", "dimensions_of_bonding": 3, "is_polar": false, "nearest_neighbours_Å": {"B–B": 1.83, "Mo–B": 2.31, "Al–B": 2.38}, "neighbours": {"Mo": "6 B (4 at 2.31 and 2 at 2.33 Å), 4 Al at 2.74 Å and 7 Mo at 2.89 to 3.30 Å", "Al": "2 B at 2.38 Å (180° apart), 8 Mo at 2.74 Å and 4 Al (2 at 3.07 and 2 at 3.13 Å)", "B": "2 B at 1.83 Å (114° apart), 6 Mo (4 at 2.31 and 2 at 2.33 Å) and 1 Al at 2.38 Å"}, "lowest_mixture_of_other_formulas": [{"formula": "MoAlB", "space_group": "Cmcm", "share_of_atoms": 0.6, "formation_energy_eV_per_atom": -0.483, "structure_is_from": "the Materials Project"}, {"formula": "MoB", "space_group": "I4_1/amd", "share_of_atoms": 0.4, "formation_energy_eV_per_atom": -0.525, "structure_is_from": "the Materials Project"}], "energy_above_that_mixture_meV_per_atom": 21}, "notes_on_the_results": {"notes": ["Another structure of this formula, one from Alexandria in space group P4/mbm, lies 21 meV per atom below the crystal. That structure has a formation energy of −0.500 eV per atom and 10.8 Å³ per atom, and is listed with 10 atoms in its primitive cell. On its own mesh of k-points, that structure's gap is zero in r²SCAN.", "The relaxed crystal is itself among the listed phases, one built by analogy with a form of Cr₂AlB₂.", "No lower state came from starting with parallel or opposed spins."]}, "run_times": {"relaxation_and_ground_state": ["The learned potential PET-MAD, first guess at the structure, which DFT may not use (5 atoms): 10 s on 4 vCPUs (AMD EPYC).", "r²SCAN single point, 10 runs: from 4 s (5 atoms, 540 k-points, light settings) to 10 s (5 atoms, 1,728 k-points) on 4 vCPUs, summing to 69 s.", "r²SCAN single point, 2 runs (10 atoms, 288 k-points, spin-polarised, light settings): 5 s each on 16 vCPUs (AMD EPYC).", "r²SCAN relaxation (5 atoms, 672 k-points, 6 steps): 10 s on 4 vCPUs (Intel Xeon).", "r²SCAN single point with band energies (5 atoms, 800 k-points, bands at 638 k-points): 16 s on 4 vCPUs (Intel Xeon).", "Together these used 9.7 vCPU-minutes."]}}